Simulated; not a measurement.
{"formula": "BaGa2Br6", "space_group": "R3", "property": "relaxed structure and formation energy", "method": {"name": "r²SCAN+rVV10", "program": "dft", "known_error": "On layered crystals in our tests, it missed measured formation enthalpies by 0.08 eV per atom and volumes by 1.9% on average. Its competing phases and elements may have used any of our builds. Put on one zero, their energies agreed within 0.13 meV per atom in nine of ten, but about one magnetic run in fifty ended in another state."}, "notes": ["The hull is built from a list of measured and predicted phases of these elements, in the same method. Most of those were relaxed by a learned potential and then loosely by DFT, which in a few left the potential's cell as it was.", "A label such as Ga1 counts that element's sites, in the structure's order.", "The formation energy is relative to bcc Ba, α-Ga and solid Br₂.", "Our list of phases has no other structure of this formula, so none was compared.", "The gap of a halide in r²SCAN+rVV10 is typically 25 to 35% too narrow, by our tests."], "caution": "Some of these results are doubtful; see the notes after them.", "values": {"formation_energy_eV_per_atom": -1.379, "energy_above_hull_meV_per_atom": 36, "cohesive_energy_eV_per_atom": 3.29, "band_gap_eV": 3.6, "gap_is_direct": true, "least_direct_gap_eV": 3.6, "density_g_per_cm3": 3.96, "volume_Å3_per_atom": 35.22, "magnetic_order": "none", "dimensions_of_bonding": 2, "is_polar": true, "nearest_neighbours_Å": {"Ga–Br": 2.39, "Ba–Br": 3.25}, "neighbours": {"Ba": "6 Br at 3.25 Å [BaBr₆ octahedron, angles 81 to 99°]", "Ga1": "3 Br at 2.39 Å and 1 Ga at 2.40 Å [GaBr₃, with angles of 107°]", "Ga2": "3 Br at 2.39 Å and 1 Ga at 2.40 Å [GaBr₃, with angles of 107°]", "Br1": "1 Ga at 2.39 Å and 1 Ba at 3.25 Å", "Br2": "1 Ga at 2.39 Å and 1 Ba at 3.25 Å"}, "lowest_mixture_of_other_formulas": [{"formula": "BaGa2Br8", "space_group": "P2/c", "share_of_atoms": 0.815, "formation_energy_eV_per_atom": -1.388, "structure_is_by_analogy": true}, {"formula": "BaBr2", "space_group": "Pnma", "share_of_atoms": 0.111, "formation_energy_eV_per_atom": -2.556, "structure_is_from": "the Materials Project"}, {"formula": "Ga", "share_of_atoms": 0.074}], "energy_above_that_mixture_meV_per_atom": 36}, "structure": {"cell": {"a": 7.038, "c": 22.167}, "sites": [["Ba", "3a", 0, 0, 0], ["Ga", "3a", 0, 0, 0.2774], ["Ga", "3a", 0, 0, 0.3858], ["Br", "9b", 0.0087, 0.3618, 0.093], ["Br", "9b", 0.0159, 0.6613, 0.9033]], "relaxed_in": "r²SCAN+rVV10", "before_relaxation": {"source": "a calculated one from the Open Quantum Materials Database", "space_group": "R3", "cell": {"a": 7.652, "c": 24.428}, "sites": [["Ba", "3a", 0, 0, 0], ["Ga", "3a", 0, 0, 0.2827], ["Ga", "3a", 0, 0, 0.3822], ["Br", "9b", 0.0642, 0.3555, 0.0873], ["Br", "9b", 0.07, 0.7178, 0.9109]]}}, "notes_on_the_results": {"notes": ["DFT reaches this structure both by itself and after a learned potential has taken the relaxation's first steps. No distortion of lower symmetry was looked for, except any that an order of spins or orbitals brings, so the crystal may be unstable against one.", "The crystal's relaxation moved far from the starting structure.", "Through its 6 Br, Ba shares corners with 6 Ga. Through its 3 Br, each Ga shares corners with 3 Ba.", "The strongest bonds, judged by their lengths, form layers, and the shortest contact between those is Br–Br at 3.93 Å.", "No moments survive from a start with parallel spins.", "The band gap is direct, at the zone-boundary point k = (0, 0, 1.5). The valence bands are as high at a point near k = (0.11, 0.11, 1.5), to within 0.01 eV. Here k is in the reciprocal axes of the conventional cell."]}, "run_times": {"relaxation_and_ground_state": ["The learned potential PET-MAD, first guess at the structure, which DFT may not use (9 atoms): 13 s on 4 vCPUs (AMD EPYC).", "r²SCAN+rVV10 single point, 2 runs (9 atoms, 25 k-points, spin-polarised): 11 to 12 s each on 4 vCPUs (AMD EPYC).", "r²SCAN+rVV10 relaxation, 3 runs (9 atoms): from 9 s (16 k-points, 7 steps) to 17 s (25 k-points, 7 steps) on 4 vCPUs (AMD EPYC), summing to 35 s.", "r²SCAN+rVV10 relaxation (9 atoms, 162 k-points, 2 steps): 7 s on 16 vCPUs (AMD EPYC).", "r²SCAN+rVV10 single point with band energies (9 atoms, 36 k-points, bands at 51 k-points): 9 s on 16 vCPUs (AMD EPYC).", "r²SCAN+rVV10 single point with band energies (9 atoms, 36 k-points, bands at 19 k-points): 8 s on 4 vCPUs (AMD EPYC).", "Together these used 9.5 vCPU-minutes."]}}